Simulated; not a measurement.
{"pair": "Zn–Ag", "atomic_numbers": [30, 47], "series": ["Short-range repulsion between Zn and another atom", "Short-range repulsion between Ag and another atom"], "about": "The energy of two neutral atoms as they're pushed together, over that of the separate atoms in the same method. It sets how an ion scatters and slows in plasma etching, sputtering and implantation. Each value is that of the lowest electronic state found with the nuclei at rest. A real collision can be too fast to stay in that state, and can eject electrons, and in a solid the neighbours change the last few eV.", "method": "All-electron calculations in PySCF, spin-unrestricted, with scalar relativity (spin-free X2C), Gaussian nuclei, density fitting and no spin–orbit coupling. The basis is Dyall's uncontracted all-electron triple-zeta one, to which we added even-tempered diffuse functions, and d and f functions in its gaps. It has no counterpoise correction. Of the functionals, r²SCAN is the main one, and only ωB97M-V has a term for dispersion.", "search": "At each distance r²SCAN searched the spins and the numbers of filled σ, π, δ and φ orbitals, in the like double-zeta basis, with real orbitals and the symmetry C2v. It moved one electron at a time, tried the neighbouring distances' configurations and orbitals, and tried opposite spins on the two atoms. The other methods ranked up to twelve of its configurations within 2 eV of its lowest, in that basis. Its own lowest few and each of theirs were then run in the triple-zeta basis, where each method gives its lowest. They all start from r²SCAN's orbitals, so they can miss a state that it puts higher or lacks, as where Hartree–Fock would part the two spins further, or slide into another of the same symmetry. No solution's stability was tested, so one may be a saddle point, and too high. For each free atom, up to eight within 2 eV were run in every method. A d-block atom was also run from every high-spin filling of its s and d orbitals, and of their hybrids. Under about 100 eV, Hartree–Fock then made a like search of its own for the pair, and gives the lower of its two results. MP2 and CCSD(T) weren't run on that search's states.", "correlated_methods": "CCSD(T) is unrestricted MP2 in the triple-zeta basis, plus the difference between CCSD(T) and MP2 in the double-zeta one, without its highest empty orbitals. For the pair it's the lowest over the configurations that are lowest in r²SCAN, ωB97M-V or MP2. A run with an amplitude over 0.6 has broken down, and isn't counted, for the pair or for an atom. CCSD(T) also needs the same Hartree–Fock determinant in both bases. So under 100 eV it isn't given where a jump in the difference between their MP2 correlation energies suggests otherwise, as at about 0.2% of points. MP2 and CCSD(T) correlate the outer 23 of the 77 electrons, and are given only at distances where a gap still lies between those and the rest. In MP2 tests of four heavy pairs that freeze shallow shells, that raised the repulsion by up to 4% at 20 to 110 eV, and by up to 16% at a few eV.", "formulas": "ZBL, Kr–C and Molière aren't calculations of this pair. They're the general screened Coulomb formulas that simulators of sputtering and implantation use, with the last two on Firsov's screening length, as in SDTrimSP's manual (Mutzke et al., report IPP 2019-02).", "numerical_checks": "A sample of 89 pairs was searched again, about twice as widely. Atoms with open d shells are the hardest to search, and there is one such atom in 39 of those pairs, and two in 14. Of the sample's 1845 distances, the second search was over 0.05 eV lower at 5 (at worst by 0.08 eV, for Mg–La at 2.2 Å, or 4% of its energy of 2.11 eV), and the first at 4 (at worst by 0.12 eV, for Br–Zr at 2 Å, or 7.1% of its energy of -1.67 eV). At 24 test geometries of 12 pairs, a much finer grid, exact integrals on the same density, and dropping fewer nearly dependent functions each moved r²SCAN's repulsion by at most 0.004 eV, and at most 0.7%.", "lab_check": "This sort of pair hasn't been checked against measurements, which we have only for pairs of noble gases. Pairs of noble gases missed our check against 26 curves of 14 pairs, which were fitted to the scattering of fast beams between 1954 and 1974, and mostly come from one review (Leonas, Sov. Phys. Usp. 15, 266 (1973)). At the middles of those curves, from 0.4 to 78 eV, r²SCAN's closest approach is off by a mean 5.4% (the mark was 5%, the signed mean is +3.7% and the worst 13%), CCSD(T)'s by 5.4% and the ZBL formula's by 9.7%. In its changes between pairs, of a mean 0.61 Å, r²SCAN is off by 21% (the mark was a third), with the right sign in 219 of the 222 over 0.1 Å.", "free_atoms_in_r²SCAN": {"Zn": {"spin": 0, "highest_filled_level_eV": -6.22}, "Ag": {"spin": 1, "highest_filled_level_eV": -4.94}}, "energies_eV": [{"distance_Å": 0.3, "r²SCAN": 8817.4, "LDA": 8797.5, "PBE0": 8813.2, "ωB97M-V": 8817.8, "Hartree–Fock": 8825.0, "ZBL": 8960.8, "Kr–C": 8666.2, "Molière": 9111.1}, {"distance_Å": 0.35, "r²SCAN": 5910.3, "LDA": 5893.5, "PBE0": 5906.4, "ωB97M-V": 5910.6, "Hartree–Fock": 5914.9, "ZBL": 6025.8, "Kr–C": 5833.9, "Molière": 6404.2}, {"distance_Å": 0.4, "r²SCAN": 4112.1, "LDA": 4098.2, "PBE0": 4109.1, "ωB97M-V": 4112.8, "Hartree–Fock": 4116.2, "ZBL": 4192.5, "Kr–C": 4053.3, "Molière": 4644.5}, {"distance_Å": 0.45, "r²SCAN": 2968.2, "LDA": 2956.9, "PBE0": 2966.8, "ωB97M-V": 2969.8, "Hartree–Fock": 2974.6, "ZBL": 2997.8, "Kr–C": 2888.8, "Molière": 3444.5}, {"distance_Å": 0.5, "r²SCAN": 2133.0, "LDA": 2124.5, "PBE0": 2131.9, "ωB97M-V": 2134.3, "Hartree–Fock": 2135.6, "ZBL": 2191.8, "Kr–C": 2102.8, "Molière": 2597.0}, {"distance_Å": 0.6, "r²SCAN": 1120.1, "LDA": 1114.5, "PBE0": 1119.6, "ωB97M-V": 1121.3, "Hartree–Fock": 1121.4, "ZBL": 1234.4, "Kr–C": 1172.3, "Molière": 1528.5}, {"distance_Å": 0.7, "r²SCAN": 637.5, "LDA": 633.6, "PBE0": 637.5, "ωB97M-V": 638.7, "Hartree–Fock": 639.0, "ZBL": 732.6, "Kr–C": 688.8, "Molière": 928.8}, {"distance_Å": 0.8, "r²SCAN": 387.8, "LDA": 384.7, "PBE0": 388.1, "ωB97M-V": 389.0, "Hartree–Fock": 389.4, "ZBL": 452.0, "Kr–C": 420.8, "Molière": 577.0}, {"distance_Å": 0.9, "r²SCAN": 243.9, "LDA": 241.6, "PBE0": 244.5, "ωB97M-V": 245.3, "Hartree–Fock": 245.9, "MP2": 245.8, "CCSD(T)": 246.0, "ZBL": 287.5, "Kr–C": 264.6, "Molière": 364.3}, {"distance_Å": 1.0, "r²SCAN": 155.8, "LDA": 153.8, "PBE0": 156.6, "ωB97M-V": 157.2, "Hartree–Fock": 158.2, "MP2": 157.4, "CCSD(T)": 157.7, "ZBL": 187.5, "Kr–C": 170.1, "Molière": 232.9}, {"distance_Å": 1.1, "r²SCAN": 99.93, "LDA": 98.02, "PBE0": 100.9, "ωB97M-V": 101.4, "Hartree–Fock": 103.4, "MP2": 100.6, "CCSD(T)": 101.5, "ZBL": 125.0, "Kr–C": 111.1, "Molière": 150.4}, {"distance_Å": 1.2, "r²SCAN": 63.18, "LDA": 61.58, "PBE0": 63.96, "ωB97M-V": 64.42, "Hartree–Fock": 66.4, "MP2": 63.42, "CCSD(T)": 64.1, "ZBL": 84.88, "Kr–C": 73.55, "Molière": 97.97}, {"distance_Å": 1.3, "r²SCAN": 39.71, "LDA": 38.45, "PBE0": 40.41, "ωB97M-V": 40.81, "Hartree–Fock": 42.29, "MP2": 39.81, "CCSD(T)": 40.37, "ZBL": 58.66, "Kr–C": 49.16, "Molière": 64.25}, {"distance_Å": 1.4, "r²SCAN": 24.89, "LDA": 23.86, "PBE0": 25.54, "ωB97M-V": 25.88, "Hartree–Fock": 27.13, "MP2": 24.96, "CCSD(T)": 25.44, "ZBL": 41.2, "Kr–C": 33.12, "Molière": 42.39}, {"distance_Å": 1.5, "r²SCAN": 15.47, "LDA": 14.61, "PBE0": 16.09, "ωB97M-V": 16.38, "Hartree–Fock": 17.52, "MP2": 15.55, "CCSD(T)": 15.98, "ZBL": 29.35, "Kr–C": 22.46, "Molière": 28.11}, {"distance_Å": 1.6, "r²SCAN": 9.46, "LDA": 8.716, "PBE0": 10.03, "ωB97M-V": 10.28, "Hartree–Fock": 11.36, "MP2": 9.552, "CCSD(T)": 9.941, "ZBL": 21.19, "Kr–C": 15.31, "Molière": 18.72}, {"distance_Å": 1.8, "r²SCAN": 3.138, "LDA": 2.562, "PBE0": 3.612, "ωB97M-V": 3.807, "Hartree–Fock": 4.795, "MP2": 3.266, "CCSD(T)": 3.586, "ZBL": 11.45, "Kr–C": 7.21, "Molière": 8.401}, {"distance_Å": 2.0, "r²SCAN": 0.59, "LDA": 0.131, "PBE0": 0.969, "ωB97M-V": 1.115, "Hartree–Fock": 1.985, "MP2": 0.743, "CCSD(T)": 0.997, "ZBL": 6.429, "Kr–C": 3.441, "Molière": 3.817}, {"distance_Å": 2.2, "r²SCAN": -0.357, "LDA": -0.729, "PBE0": -0.067, "ωB97M-V": 0.04, "Hartree–Fock": 0.772, "MP2": -0.187, "CCSD(T)": 0.0, "ZBL": 3.725, "Kr–C": 1.66, "Molière": 1.751}, {"distance_Å": 2.4, "r²SCAN": -0.628, "LDA": -0.933, "PBE0": -0.412, "ωB97M-V": -0.333, "Hartree–Fock": 0.263, "MP2": -0.445, "CCSD(T)": -0.32, "ZBL": 2.212, "Kr–C": 0.807, "Molière": 0.81}], "closest_approach": {"about": "The turning point of a head-on collision with that energy in the centre-of-mass frame, by interpolating each method's energies.", "values": [{"energy_eV": 1, "distance_Å": {"r²SCAN": 1.951, "LDA": 1.904, "PBE0": 1.996, "ωB97M-V": 2.014, "Hartree–Fock": 2.147, "MP2": 1.967, "CCSD(T)": 2.0, "ZBL": 2.718, "Kr–C": 2.34, "Molière": 2.345}, "formulas'_errors_in_%_of_r²SCAN's_distance": {"ZBL": 39.3, "Kr–C": 20.0, "Molière": 20.2}, "of_the_methods_but_Hartree–Fock": {"spread_in_%_of_r²SCAN's_distance": 5.7, "against_ZBL": "all stop the atoms closer together"}}, {"energy_eV": 3, "distance_Å": {"r²SCAN": 1.807, "LDA": 1.777, "PBE0": 1.833, "ωB97M-V": 1.844, "Hartree–Fock": 1.907, "MP2": 1.814, "CCSD(T)": 1.832, "ZBL": 2.282, "Kr–C": 2.037, "Molière": 2.062}, "formulas'_errors_in_%_of_r²SCAN's_distance": {"ZBL": 26.3, "Kr–C": 12.7, "Molière": 14.1}, "of_the_methods_but_Hartree–Fock": {"spread_in_%_of_r²SCAN's_distance": 3.7, "against_ZBL": "all stop the atoms closer together"}}, {"energy_eV": 10, "distance_Å": {"r²SCAN": 1.589, "LDA": 1.574, "PBE0": 1.601, "ωB97M-V": 1.606, "Hartree–Fock": 1.629, "MP2": 1.591, "CCSD(T)": 1.599, "ZBL": 1.846, "Kr–C": 1.713, "Molière": 1.756}, "formulas'_errors_in_%_of_r²SCAN's_distance": {"ZBL": 16.2, "Kr–C": 7.8, "Molière": 10.5}, "of_the_methods_but_Hartree–Fock": {"spread_in_%_of_r²SCAN's_distance": 2.0, "against_ZBL": "all stop the atoms closer together"}}, {"energy_eV": 30, "distance_Å": {"r²SCAN": 1.36, "LDA": 1.352, "PBE0": 1.365, "ωB97M-V": 1.368, "Hartree–Fock": 1.377, "MP2": 1.361, "CCSD(T)": 1.364, "ZBL": 1.493, "Kr–C": 1.425, "Molière": 1.484}, "formulas'_errors_in_%_of_r²SCAN's_distance": {"ZBL": 9.8, "Kr–C": 4.8, "Molière": 9.1}, "of_the_methods_but_Hartree–Fock": {"spread_in_%_of_r²SCAN's_distance": 1.1, "against_ZBL": "all stop the atoms closer together"}}, {"energy_eV": 100, "distance_Å": {"r²SCAN": 1.1, "LDA": 1.096, "PBE0": 1.102, "ωB97M-V": 1.103, "Hartree–Fock": 1.108, "MP2": 1.101, "CCSD(T)": 1.103, "ZBL": 1.157, "Kr–C": 1.125, "Molière": 1.195}, "formulas'_errors_in_%_of_r²SCAN's_distance": {"ZBL": 5.2, "Kr–C": 2.3, "Molière": 8.7}, "of_the_methods_but_Hartree–Fock": {"spread_in_%_of_r²SCAN's_distance": 0.7, "against_ZBL": "all stop the atoms closer together"}}, {"energy_eV": 300, "distance_Å": {"r²SCAN": 0.855, "LDA": 0.853, "PBE0": 0.855, "ωB97M-V": 0.856, "Hartree–Fock": 0.856, "ZBL": 0.89, "Kr–C": 0.872, "Molière": 0.943}, "formulas'_errors_in_%_of_r²SCAN's_distance": {"ZBL": 4.2, "Kr–C": 2.1, "Molière": 10.3}, "of_the_methods_but_Hartree–Fock": {"spread_in_%_of_r²SCAN's_distance": 0.3, "against_ZBL": "all stop the atoms closer together"}}, {"energy_eV": 1000, "distance_Å": {"r²SCAN": 0.619, "LDA": 0.618, "PBE0": 0.619, "ωB97M-V": 0.619, "Hartree–Fock": 0.619, "ZBL": 0.639, "Kr–C": 0.629, "Molière": 0.685}, "formulas'_errors_in_%_of_r²SCAN's_distance": {"ZBL": 3.3, "Kr–C": 1.6, "Molière": 10.6}, "of_the_methods_but_Hartree–Fock": {"spread_in_%_of_r²SCAN's_distance": 0.2, "against_ZBL": "all stop the atoms closer together"}}, {"energy_eV": 3000, "distance_Å": {"r²SCAN": 0.4484, "LDA": 0.4478, "PBE0": 0.4483, "ωB97M-V": 0.4484, "Hartree–Fock": 0.4487, "ZBL": 0.4499, "Kr–C": 0.4443, "Molière": 0.4741}, "formulas'_errors_in_%_of_r²SCAN's_distance": {"ZBL": 0.3, "Kr–C": -0.9, "Molière": 5.7}, "of_the_methods_but_Hartree–Fock": {"spread_in_%_of_r²SCAN's_distance": 0.1, "against_ZBL": "all stop the atoms closer together"}}]}, "momentum_transfer_cross_section": {"about": "The classical scattering integral of 1 − cos θ over the impact area, at that energy in the centre-of-mass frame, by our own quadrature. A calculated curve counts only where it's positive, so the pair's attraction is left out. The nuclear stopping is the energy that the moving atom loses to one at rest, integrated over the impact area, and so is that area times half its loss in a head-on collision. It's for the elements' mean masses, and leaves out electronic stopping.", "values": [{"energy_eV": 100, "area_Å²": {"r²SCAN": 4.36, "LDA": 4.32, "PBE0": 4.37, "ωB97M-V": 4.38, "Hartree–Fock": 4.41, "MP2": 4.36, "CCSD(T)": 4.37, "ZBL": 4.9, "Kr–C": 4.6, "Molière": 5.12}, "formulas'_errors_in_%_of_r²SCAN's_area": {"ZBL": 12.6, "Kr–C": 5.7, "Molière": 17.5}, "nuclear_stopping": {"Zn on Ag": {"energy_in_the_laboratory_eV": 161, "eV_Å²": {"r²SCAN": 329.0, "ZBL": 370.0}}, "Ag on Zn": {"energy_in_the_laboratory_eV": 265, "eV_Å²": {"r²SCAN": 542.0, "ZBL": 611.0}}}}, {"energy_eV": 300, "area_Å²": {"r²SCAN": 2.75, "LDA": 2.74, "PBE0": 2.76, "ωB97M-V": 2.76, "Hartree–Fock": 2.76, "ZBL": 2.98, "Kr–C": 2.85, "Molière": 3.29}, "formulas'_errors_in_%_of_r²SCAN's_area": {"ZBL": 8.1, "Kr–C": 3.6, "Molière": 19.5}, "nuclear_stopping": {"Zn on Ag": {"energy_in_the_laboratory_eV": 482, "eV_Å²": {"r²SCAN": 623.0, "ZBL": 674.0}}, "Ag on Zn": {"energy_in_the_laboratory_eV": 795, "eV_Å²": {"r²SCAN": 1030.0, "ZBL": 1110.0}}}}, {"energy_eV": 1000, "area_Å²": {"r²SCAN": 1.48, "LDA": 1.48, "PBE0": 1.48, "ωB97M-V": 1.48, "Hartree–Fock": 1.48, "ZBL": 1.59, "Kr–C": 1.54, "Molière": 1.83}, "formulas'_errors_in_%_of_r²SCAN's_area": {"ZBL": 7.4, "Kr–C": 3.9, "Molière": 23.2}, "nuclear_stopping": {"Zn on Ag": {"energy_in_the_laboratory_eV": 1606, "eV_Å²": {"r²SCAN": 1120.0, "ZBL": 1200.0}}, "Ag on Zn": {"energy_in_the_laboratory_eV": 2650, "eV_Å²": {"r²SCAN": 1850.0, "ZBL": 1980.0}}}}, {"energy_eV": 3000, "area_Å²": {"r²SCAN": 0.8, "LDA": 0.798, "PBE0": 0.8, "ωB97M-V": 0.801, "Hartree–Fock": 0.801, "ZBL": 0.824, "Kr–C": 0.802, "Molière": 0.937}, "formulas'_errors_in_%_of_r²SCAN's_area": {"ZBL": 2.9, "Kr–C": 0.2, "Molière": 17.1}, "nuclear_stopping": {"Zn on Ag": {"energy_in_the_laboratory_eV": 4818, "eV_Å²": {"r²SCAN": 1810.0, "ZBL": 1870.0}}, "Ag on Zn": {"energy_in_the_laboratory_eV": 7950, "eV_Å²": {"r²SCAN": 2990.0, "ZBL": 3080.0}}}}]}, "electronic_states": {"about": "In r²SCAN. The screening is the energy as a share of the bare nuclei's repulsion. The spin is the excess of electrons with one spin over those with the other, or 2S. Where S² is well over S(S + 1), the determinant mixes several spin states, and its spin needn't be the true ground state's. Other methods' spins are given where their lowest configuration's differs. A dipole is positive if the second atom's end is. The next configuration's energy is over the lowest's, and is given only where one that was run lies within 1 eV. It has to differ in its numbers of σ, π, δ or φ electrons, or of doubly filled orbitals.", "values": [{"distance_Å": 0.3, "screening": 0.13, "electrons": "30 σ, 32 π, 12 δ, 3 φ", "spin": 1, "S²": 0.75, "highest_filled_level_eV": -2.07, "dipole_D": -0.16, "starts_tried": 19}, {"distance_Å": 0.35, "screening": 0.102, "electrons": "30 σ, 35 π, 12 δ", "spin": 1, "S²": 0.75, "highest_filled_level_eV": -6.11, "dipole_D": -0.17, "next_configuration_eV": 0.42, "starts_tried": 8}, {"distance_Å": 0.4, "screening": 0.081, "electrons": "29 σ, 36 π, 12 δ", "spin": 1, "S²": 0.75, "highest_filled_level_eV": -5.85, "dipole_D": 0.39, "next_configuration_eV": 0.34, "starts_tried": 9}, {"distance_Å": 0.45, "screening": 0.0658, "electrons": "30 σ, 35 π, 12 δ", "spin": 1, "S²": 0.77, "highest_filled_level_eV": -5.36, "dipole_D": 2.57, "spin_in_other_methods": {"Hartree–Fock": 3}, "next_configuration_eV": 0.85, "starts_tried": 14}, {"distance_Å": 0.5, "screening": 0.0525, "electrons": "31 σ, 34 π, 12 δ", "spin": 3, "S²": 3.76, "highest_filled_level_eV": -5.01, "dipole_D": -0.91, "spin_in_other_methods": {"LDA": 1, "PBE0": 1, "ωB97M-V": 1}, "next_configuration_eV": 0.16, "starts_tried": 11}, {"distance_Å": 0.6, "screening": 0.0331, "electrons": "32 σ, 33 π, 12 δ", "spin": 1, "S²": 0.76, "highest_filled_level_eV": -3.82, "dipole_D": -1.3, "starts_tried": 10}, {"distance_Å": 0.7, "screening": 0.022, "electrons": "32 σ, 33 π, 12 δ", "spin": 1, "S²": 0.76, "highest_filled_level_eV": -4.04, "dipole_D": -1.24, "next_configuration_eV": 0.87, "starts_tried": 9}, {"distance_Å": 0.8, "screening": 0.0153, "electrons": "32 σ, 33 π, 12 δ", "spin": 1, "S²": 0.76, "highest_filled_level_eV": -4.67, "dipole_D": -0.91, "spin_in_other_methods": {"Hartree–Fock": 3}, "next_configuration_eV": 0.09, "starts_tried": 10}, {"distance_Å": 0.9, "screening": 0.0108, "electrons": "31 σ, 34 π, 12 δ", "spin": 3, "S²": 3.76, "highest_filled_level_eV": -5.3, "dipole_D": -0.11, "spin_in_other_methods": {"LDA": 1}, "next_configuration_eV": 0.41, "starts_tried": 12}, {"distance_Å": 1.0, "screening": 0.00767, "electrons": "31 σ, 34 π, 12 δ", "spin": 3, "S²": 3.76, "highest_filled_level_eV": -5.19, "dipole_D": 0.25, "spin_in_other_methods": {"LDA": 1}, "next_configuration_eV": 0.2, "starts_tried": 14}, {"distance_Å": 1.1, "screening": 0.00541, "electrons": "32 σ, 33 π, 12 δ", "spin": 1, "S²": 0.79, "highest_filled_level_eV": -3.96, "dipole_D": -0.06, "spin_in_other_methods": {"Hartree–Fock": 3}, "next_configuration_eV": 0.31, "starts_tried": 12}, {"distance_Å": 1.2, "screening": 0.00373, "electrons": "33 σ, 32 π, 12 δ", "spin": 1, "S²": 0.76, "highest_filled_level_eV": -3.81, "dipole_D": -0.45, "next_configuration_eV": 0.41, "starts_tried": 9}, {"distance_Å": 1.3, "screening": 0.00254, "electrons": "33 σ, 32 π, 12 δ", "spin": 1, "S²": 0.76, "highest_filled_level_eV": -3.86, "dipole_D": -0.38, "next_configuration_eV": 0.71, "starts_tried": 7}, {"distance_Å": 1.4, "screening": 0.00172, "electrons": "33 σ, 32 π, 12 δ", "spin": 1, "S²": 0.76, "highest_filled_level_eV": -3.9, "dipole_D": -0.37, "next_configuration_eV": 0.93, "starts_tried": 6}, {"distance_Å": 1.5, "screening": 0.00114, "electrons": "33 σ, 32 π, 12 δ", "spin": 1, "S²": 0.76, "highest_filled_level_eV": -3.95, "dipole_D": -0.37, "starts_tried": 6}, {"distance_Å": 1.6, "screening": 0.000745, "electrons": "33 σ, 32 π, 12 δ", "spin": 1, "S²": 0.76, "highest_filled_level_eV": -4.01, "dipole_D": -0.36, "starts_tried": 6}, {"distance_Å": 1.8, "screening": 0.000278, "electrons": "33 σ, 32 π, 12 δ", "spin": 1, "S²": 0.76, "highest_filled_level_eV": -4.11, "dipole_D": -0.33, "starts_tried": 6}, {"distance_Å": 2.0, "screening": 5.82e-05, "electrons": "33 σ, 32 π, 12 δ", "spin": 1, "S²": 0.77, "highest_filled_level_eV": -4.2, "dipole_D": -0.33, "starts_tried": 6}, {"distance_Å": 2.2, "screening": -3.87e-05, "electrons": "33 σ, 32 π, 12 δ", "spin": 1, "S²": 0.77, "highest_filled_level_eV": -4.27, "dipole_D": -0.36, "starts_tried": 6}, {"distance_Å": 2.4, "screening": -7.43e-05, "electrons": "33 σ, 32 π, 12 δ", "spin": 1, "S²": 0.77, "highest_filled_level_eV": -4.34, "dipole_D": -0.41, "starts_tried": 6}]}, "convergence_with_the_basis": [{"distance_Å": 0.45, "r²SCAN_eV": {"double_zeta": 3016.9, "triple_zeta": 2968.2, "quadruple_zeta": 2960.8}, "triple_over_quadruple_in_%": 0.3}, {"distance_Å": 0.9, "r²SCAN_eV": {"double_zeta": 247.9, "triple_zeta": 243.9, "quadruple_zeta": 243.1}, "triple_over_quadruple_in_%": 0.3}, {"distance_Å": 1.4, "r²SCAN_eV": {"double_zeta": 25.13, "triple_zeta": 24.89, "quadruple_zeta": 24.84}, "triple_over_quadruple_in_%": 0.2}, {"distance_Å": 1.8, "r²SCAN_eV": {"double_zeta": 3.191, "triple_zeta": 3.138, "quadruple_zeta": 3.128}, "triple_over_quadruple_in_%": 0.3}], "against_VASP": {"about": "How close VASP's PAW files can come. These are other runs than those above: r²SCAN without spin and with Fermi smearing of 0.3 eV, for the pair and its atoms, so that both codes treat spin and occupations alike. The values are free energies. VASP had its PBE-made files, a cubic box of 11 Å and the stated cutoff. Its error is against PySCF with all electrons, and includes those of its frozen cores, its overlapping spheres, its cutoff and its box, and that of PySCF's basis. The box's reached 3.5% in tests with Cs, at 3 eV. VASP's error is given as a percentage only where the all-electron repulsion is over 3 eV. A null is a run that didn't converge or finish, as VASP's may not where its spheres overlap far.", "values": [{"distance_Å": 1.0, "all_electrons_eV": 155.7, "VASP_eV": {"Zn and Ag at 400 eV": 76.79, "Zn and Ag_pv at 400 eV": 137.4, "Zn_sv_GW and Ag_sv_GW at 900 eV": 173.4}, "error_in_%": {"Zn and Ag at 400 eV": -50.7, "Zn and Ag_pv at 400 eV": -11.8, "Zn_sv_GW and Ag_sv_GW at 900 eV": 11.3}}, {"distance_Å": 1.1, "all_electrons_eV": 99.61, "VASP_eV": {"Zn and Ag at 400 eV": 49.92, "Zn and Ag_pv at 400 eV": 85.48, "Zn_sv_GW and Ag_sv_GW at 900 eV": 100.5}, "error_in_%": {"Zn and Ag at 400 eV": -49.9, "Zn and Ag_pv at 400 eV": -14.2, "Zn_sv_GW and Ag_sv_GW at 900 eV": 0.9}}, {"distance_Å": 1.2, "all_electrons_eV": 63.04, "VASP_eV": {"Zn and Ag at 400 eV": 34.97, "Zn and Ag_pv at 400 eV": 54.65, "Zn_sv_GW and Ag_sv_GW at 900 eV": 61.39}, "error_in_%": {"Zn and Ag at 400 eV": -44.5, "Zn and Ag_pv at 400 eV": -13.3, "Zn_sv_GW and Ag_sv_GW at 900 eV": -2.6}}, {"distance_Å": 1.3, "all_electrons_eV": 39.67, "VASP_eV": {"Zn and Ag at 400 eV": 25.54, "Zn and Ag_pv at 400 eV": 35.8, "Zn_sv_GW and Ag_sv_GW at 900 eV": 38.81}, "error_in_%": {"Zn and Ag at 400 eV": -35.6, "Zn and Ag_pv at 400 eV": -9.8, "Zn_sv_GW and Ag_sv_GW at 900 eV": -2.2}}, {"distance_Å": 1.4, "all_electrons_eV": 24.89, "VASP_eV": {"Zn and Ag at 400 eV": 18.61, "Zn and Ag_pv at 400 eV": 23.65, "Zn_sv_GW and Ag_sv_GW at 900 eV": 24.71}, "error_in_%": {"Zn and Ag at 400 eV": -25.2, "Zn and Ag_pv at 400 eV": -5.0, "Zn_sv_GW and Ag_sv_GW at 900 eV": -0.7}}, {"distance_Å": 1.5, "all_electrons_eV": 15.49, "VASP_eV": {"Zn and Ag at 400 eV": 13.12, "Zn and Ag_pv at 400 eV": 15.44, "Zn_sv_GW and Ag_sv_GW at 900 eV": 15.55}, "error_in_%": {"Zn and Ag at 400 eV": -15.3, "Zn and Ag_pv at 400 eV": -0.4, "Zn_sv_GW and Ag_sv_GW at 900 eV": 0.4}}, {"distance_Å": 1.6, "all_electrons_eV": 9.479, "VASP_eV": {"Zn and Ag at 400 eV": 8.779, "Zn and Ag_pv at 400 eV": 9.758, "Zn_sv_GW and Ag_sv_GW at 900 eV": 9.568}, "error_in_%": {"Zn and Ag at 400 eV": -7.4, "Zn and Ag_pv at 400 eV": 2.9, "Zn_sv_GW and Ag_sv_GW at 900 eV": 0.9}}, {"distance_Å": 1.8, "all_electrons_eV": 3.148, "VASP_eV": {"Zn and Ag at 400 eV": 3.175, "Zn and Ag_pv at 400 eV": 3.313, "Zn_sv_GW and Ag_sv_GW at 900 eV": 3.181}, "error_in_%": {"Zn and Ag at 400 eV": 0.8, "Zn and Ag_pv at 400 eV": 5.2, "Zn_sv_GW and Ag_sv_GW at 900 eV": 1.1}}, {"distance_Å": 2.0, "all_electrons_eV": 0.583, "VASP_eV": {"Zn and Ag at 400 eV": 0.608, "Zn and Ag_pv at 400 eV": 0.633, "Zn_sv_GW and Ag_sv_GW at 900 eV": 0.593}}, {"distance_Å": 2.2, "all_electrons_eV": -0.385, "VASP_eV": {"Zn and Ag at 400 eV": -0.381, "Zn and Ag_pv at 400 eV": -0.372, "Zn_sv_GW and Ag_sv_GW at 900 eV": -0.38}}]}, "run_times": ["a free atom's levels in PySCF, in r²SCAN and then Hartree–Fock, to choose its frozen core, 2 runs (1 atoms): 3 to 4 s each on 16 vCPUs (AMD EPYC).", "all-electron runs of a free atom in PySCF: a search of its configurations in r²SCAN, and then LDA, PBE0, ωB97M-V, Hartree–Fock, MP2 and CCSD(T), 2 runs (1 atoms): 11 to 29 s each on 16 vCPUs (AMD EPYC).", "all-electron runs of the pair at each distance in PySCF: a search of its configurations in r²SCAN, and then LDA, PBE0, ωB97M-V, Hartree–Fock, MP2 and CCSD(T) (2 atoms): 3,531 s on 32 vCPUs (Intel Xeon).", "a search of the pair's configurations, in all-electron Hartree–Fock in PySCF (2 atoms): 694 s on 16 vCPUs (AMD EPYC).", "all-electron runs of a free atom in PySCF, from each high-spin filling of its s and d orbitals: r²SCAN, LDA, PBE0, ωB97M-V, Hartree–Fock, MP2 and CCSD(T) (1 atoms): 32 s on 16 vCPUs (Intel Xeon).", "all-electron r²SCAN single points without spin in PySCF, of the pair and its atoms (2 atoms): 142 s on 16 vCPUs (AMD EPYC)."]}